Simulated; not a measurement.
{"formula": "GdCuZn2", "space_group": "Cmcm", "property": "electric field gradients and quadrupole couplings", "method": {"name": "r²SCAN", "program": "dft", "known_error": "In our tests on 74 crystals, none a known magnet or with a U, 83 quadrupole couplings lay typically 10% from the measured ones, but small ones can be far off, and in four salts with nearly degenerate d orbitals Fe's Mössbauer splittings were mostly 1.6 to 3 times too large."}, "notes": ["The gradients are for atoms at rest. Vzz is the tensor's principal value of largest size. A coupling is the size of eQVzz/h, for the isotope's tabulated quadrupole moment Q (Stone, IAEA, INDC(NDS)-0833, 2021).", "Spin–orbit coupling is left out, which can move the gradients at and beside Gd. In our tests it moved some heavy elements' by next to nothing, and Bi's in Bi₂Se₃ by over half.", "The gradient at Gd is less sure than the known error says: in our tests on three metals, Gd's was 0.4 to 1.6 times the measured one.", "The gradients are those of the magnetic state, whose order, uneven filling of the orbitals or slight distortion can give a site a gradient or an asymmetry that the structure's symmetry forbids. Where it makes a site's atoms differ, the largest is given. An NQR line leaves out the hyperfine field of that order, which would split it.", "The remaining notes are on the crystal's structure and ground state.", "r²SCAN can choose the wrong magnetic order in a metal."], "caution": "Some of these results are doubtful; see the notes after them.", "values": {"sites": {"Gd": {"Vzz_1e21_V_per_m2": 6.35, "asymmetry": 0.87, "isotope": "155Gd", "quadrupole_coupling_size_MHz": 195, "highest_NQR_line_MHz": 109}, "Cu": {"Vzz_1e21_V_per_m2": 5.04, "asymmetry": 0.15, "Vzz_axis": "along b (towards a neighbouring Gd)", "isotope": "63Cu", "quadrupole_coupling_size_MHz": 26.8, "highest_NQR_line_MHz": 13.5}, "Zn": {"Vzz_1e21_V_per_m2": -2.58, "asymmetry": 0.99, "isotope": "67Zn", "quadrupole_coupling_size_MHz": 7.61, "highest_NQR_line_MHz": 2.02}}}, "structure": {"cell": {"a": 4.235, "b": 9.615, "c": 6.869}, "sites": [["Gd", "4c", 0, 0.0734, 0.25], ["Cu", "4c", 0, 0.7835, 0.25], ["Zn", "8f", 0, 0.3612, 0.0598]], "relaxed_in": "r²SCAN", "starting_structure": "a calculated one from the Alexandria database"}, "ground_state": {"method": "r²SCAN", "program": "dft", "energy_above_hull_meV_per_atom": 15, "magnetic_order": "ferromagnetic"}, "notes_on_the_results": {"notes": ["By Löwdin's projections, Cu's d orbitals hold 9.74 electrons, and dxy + dx²−y² − (dxz + dyz)/2 − dz² is +0.02, with z along the axis of Vzz. These counts move charge from anions to cations, so they compare only between sites with like neighbours, and to about 0.03 electron. A positive imbalance makes Vzz more positive, but uneven p orbitals, which aren't counted, often outweigh it.", "At Gd and Zn, a coarser mesh of k-points may change the gradient by up to a quarter, or by 0.04 × 10²¹ V/m² where it is small.", "Where the asymmetry is near 1, Vzz's sign and axis say little."]}, "run_times": {"this_property": ["r²SCAN single point with electric field gradients, 2 runs (8 atoms, spin-polarised): 63 s (1,350 k-points) and 2.1 min (2,880 k-points) on 16 vCPUs (Intel Xeon).", "r²SCAN single point (8 atoms, 600 k-points, spin-polarised): 24 s on 16 vCPUs (AMD EPYC).", "Together these used 58 vCPU-minutes."]}}